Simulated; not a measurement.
{"formula": "MgPtZn3", "space_group": "Cmcm", "property": "relaxed structure and formation energy", "method": {"name": "r²SCAN", "program": "our DFT code", "known_error": "On alloys and other crystals with few anions or none in our tests, it missed measured formation enthalpies by 0.05 eV per atom and volumes by 1.5% on average. Its competing phases and elements may have used any of our builds. Put on one zero, their energies agreed within 0.13 meV per atom in nine of ten, but about one magnetic run in fifty ended in another state."}, "notes": ["A learned potential took the relaxation's first steps, and DFT finished it. No distortion of lower symmetry was looked for, except any that an order of spins or orbitals brings, so the crystal may be unstable against one.", "The values with spin–orbit coupling rest on a further run, with no atom moved. All the others leave it out. In our tests on six compounds, our DFT code and VASP differed by 0.01 eV per atom on average in the coupling's effect on the formation energy.", "The hull is built from a list of measured and predicted phases of these elements, in the same method. Most of those were relaxed by a learned potential and then loosely by DFT, which in a few left the potential's cell as it was.", "In our tests the cohesive energies of 22 transition metals missed by 0.4 eV per atom on average, and a compound carries its elements' errors in proportion.", "The states at the Fermi level are averaged over about 0.1 eV.", "A label such as Zn1 counts that element's sites, in the structure's order.", "The formation energy is relative to hcp Mg, fcc Pt and hcp Zn.", "Our list of phases has no other structure of this formula, so none was compared."], "values": {"formation_energy_eV_per_atom": -0.362, "energy_above_hull_meV_per_atom": 105, "cohesive_energy_eV_per_atom": 2.72, "band_gap_eV": 0.0, "states_at_fermi_level_per_eV_per_atom": 0.29, "unenhanced_sommerfeld_coefficient_mJ_per_K2_per_mol_of_atoms": 0.68, "density_g_per_cm3": 8.53, "volume_Å3_per_atom": 16.18, "magnetic_order": "none", "formation_energy_with_spin_orbit_eV_per_atom": -0.35, "band_gap_with_spin_orbit_eV": 0.0, "states_at_fermi_level_with_spin_orbit_per_eV_per_atom": 0.29, "dimensions_of_bonding": 3, "is_polar": false, "nearest_neighbours_Å": {"Zn–Zn": 2.42, "Pt–Zn": 2.52, "Mg–Pt": 2.78}, "neighbours": {"Mg": "2 Pt at 2.78 Å, 10 Zn (4 at 2.88, 4 at 3.12 and 2 at 3.39 Å) and 2 Mg at 3.45 Å", "Pt": "8 Zn (2 at 2.52, 2 at 2.53 and 4 at 2.74 Å) and 2 Mg at 2.78 Å", "Zn1": "6 Zn (2 at 2.42 and 4 at 2.71 Å), 2 Pt at 2.53 Å and 4 Mg at 3.12 Å [distorted icosahedron]", "Zn2": "3 Pt (1 at 2.52 and 2 at 2.74 Å), 4 Zn (1 at 2.55, 1 at 2.65 and 2 at 2.71 Å) and 3 Mg (2 at 2.88 and 1 at 3.39 Å) [2 more Zn at 3.34 Å]"}, "lowest_mixture_of_other_formulas": [{"formula": "Mg2PtZn3", "space_group": "R-3m", "share_of_atoms": 0.6, "formation_energy_eV_per_atom": -0.485, "structure_is_from": "Alexandria"}, {"formula": "PtZn3", "space_group": "I4/mmm", "share_of_atoms": 0.4, "formation_energy_eV_per_atom": -0.441, "structure_is_from": "the Materials Project"}], "energy_above_that_mixture_meV_per_atom": 105}, "structure": {"cell": {"a": 5.205, "b": 12.855, "c": 4.837}, "sites": [["Mg", "4c", 0, 0.4045, 0.25], ["Pt", "4c", 0, 0.8273, 0.25], ["Zn", "4a", 0, 0, 0], ["Zn", "8g", 0.2449, 0.1605, 0.25]], "relaxed_in": "r²SCAN", "before_relaxation": {"source": "a calculated one from the Alexandria database", "space_group": "Cmcm", "cell": {"a": 5.197, "b": 13.165, "c": 4.915}, "sites": [["Mg", "4c", 0, 0.4074, 0.25], ["Pt", "4c", 0, 0.8302, 0.25], ["Zn", "4a", 0, 0, 0], ["Zn", "8g", 0.2475, 0.1624, 0.25]]}}, "notes_on_the_results": {"notes": ["No lower state came from starting with parallel or opposed spins.", "Its electrons could fill whole bands, but these overlap the next by at least 1.97 eV."]}, "run_times": {"relaxation_and_ground_state": ["The learned potential PET-MAD, first guess at the structure, which DFT may not use (10 atoms): 11 s on 4 vCPUs (Intel Xeon).", "Our DFT code, r²SCAN single point, 9 runs (10 atoms): from 10 s (75 k-points, spin-polarised) to 49 s (200 k-points, spin-polarised, light settings) on 4 vCPUs (Intel Xeon), summing to 3.5 min.", "Our DFT code, r²SCAN single point, 4 runs (20 atoms, spin-polarised, light settings): from 8 s (100 k-points) to 18 s (128 k-points) on 16 vCPUs (Intel Xeon), summing to 52 s.", "Our DFT code, r²SCAN relaxation, 2 runs (10 atoms): 12 s (576 k-points, 4 steps) and 19 s (216 k-points, 5 steps) on 16 vCPUs (Intel Xeon).", "Our DFT code, r²SCAN single point with band energies (10 atoms, 256 k-points, bands at 220 k-points): 15 s on 16 vCPUs (Intel Xeon).", "Our DFT code, r²SCAN single point with density of states (10 atoms, 162 k-points, 1,296-point k-mesh for the density of states): 9 s on 16 vCPUs (Intel Xeon).", "Our DFT code, r²SCAN+SOC single point with density of states (10 atoms, 162 k-points, 1,296-point k-mesh for the density of states): 28 s on 16 vCPUs (Intel Xeon).", "Together these used 51 vCPU-minutes."]}}